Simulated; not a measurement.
{"compound": "Gd(hmds)(C5Me5)2", "formula": "C26H48GdNSi2", "g_per_mol": 588.1, "ligands_with_charges_guessed_from_their_bond_lengths": {"hmds": "C[Si](C)(C)[N-][Si](C)(C)C, bound by 1 N in the start", "C5Me5": "Cc1c(C)c(C)[c-](C)c1C, bound by 5 C in the start"}, "crystal": "This packing is hypothetical. The start is the measured structure of La(hmds)(C5Me5)2 (at 155 K, William J. Evans et al., 2009, doi:10.1021/ja808763y; COD 4103945), with its La replaced by Gd. A real crystal of the compound, if there is one, may pack or join in another way, which would probably make it less volatile. As it's used here, it's in P-3 and is made of molecules, with 6 C26H48GdNSi2 in a primitive cell.", "method": "Plane-wave PAW DFT in VASP 6.6.1, at 520 eV, without spin–orbit coupling. rev-vdW-DF2 relaxed the crystal, with its cell and in its starting symmetry unless a mode at Γ proved clearly unstable, and the free molecule. r²SCAN-D4, r²SCAN+rVV10 and, in all but the dearest crystals, PBE0-D4 are single points on those structures. The compound is taken to stay this crystal and to evaporate whole: melting, other crystal forms, the loss of a ligand and decomposition weren't calculated, so a value doesn't show that it can be sublimed. Each molecule is in a cube that keeps it over 9 Å from its images, with a dipole correction. The crystal's k-mesh is 1×1×1 for its energies, in a primitive cell of 15.6×17.4×17.4 Å, and repeats over at least 10.5 Å for its relaxation. PBE0's exact exchange is cut off at 7 Å in both phases. No larger or smaller molecule was tried in the vapour. Its vibrations weren't calculated, so it has no vapour pressure, and the crystal's stability is untested.", "known_errors": ["In a check against measurements, rev-vdW-DF2 met our marks for enthalpies and temperatures, but missed our mark for changes between like compounds. They're mostly halides, carbonyls, cyclopentadienyls and β-diketonates, with no amide or alkoxide. Some vibrations, single points and gases' shapes were redone after its first scores.", "On 69 measured crystals the enthalpy's mean error was 13% in rev-vdW-DF2, 13% in r²SCAN-D4, 19% in r²SCAN+rVV10 and 11% in PBE0-D4, with biases of +8%, +3%, +17% and +3%. Part of that is the measurements', as two of one compound differ by 13% on average, in the 39 that have several. In rev-vdW-DF2 the change between 92 like pairs was off by 14 kJ/mol (81% of its mean size), with the right sign in 40 of the 53 changes of 10 kJ/mol or more.", "On 29, the kelvins at which a measured pressure is reached were off by 8%, 12%, 8% and 12%, in that order of methods, and the pressures by a mean 1.0, 1.6, 1.0 and 1.7 powers of ten. For the 16 metal-organics, hypothetical packings included, log10 of the calculated pressure over the measured one averaged +1.2, +1.9, +0.1 and +2.4, and 9 M(acac)3's entropies of sublimation were 12 to 20% too high, which r²SCAN+rVV10's high enthalpies offset.", "Hypothetical packings were off by 24% in 25 enthalpies and 15% in 6 temperatures, in rev-vdW-DF2. The worst temperature, ZrBr4's, was off by -44%.", "A second DFT program, our DFT code, repeated 44 early crystals' static energies on the same structures. It differed by a mean 1.5% in r²SCAN+rVV10, but was always lower in rev-vdW-DF2: by 4 to 7% for compounds with carbon, and by up to 18% for halides.", "In small crystals, 680 eV (six tested) or finer grids (five) moved the static energies by 0.6% at most. Another 3 Å on the least vacuum and the mesh's least repeat (eleven) moved them by up to 0.3%, or 2% in SbI3. A larger cell for the vibrations moved six crystals' entropies by up to 1.6%, and their lowest optical modes by up to 7%, but in 39 whose first cell had forces of over 0.04 eV/Å it moved the entropy by up to 6%, and in 17 of those a low mode by 10 to 58%. ", "For a random 30 early molecules of over 35 atoms, a longer search of the gas's shapes, from another seed, gained at most 0.6 kJ/mol (0.3% of the static energy). "], "spin": {"net_unpaired_electrons": "0", "about": "No other spin of the crystal's own molecule was calculated. The 4f shell of Gd is held in the core, and isn't counted."}, "sublimation": [{"change": "Gd(hmds)(C5Me5)2, crystal → Gd(hmds)(C5Me5)2, gas", "static_energy_kJ_per_mol": {"rev-vdW-DF2": 148.1, "r²SCAN-D4": 128.1, "r²SCAN+rVV10": 152.3, "PBE0-D4": 121.5, "range": "30.8 kJ/mol, 22% of their mean size"}, "enthalpy_at_298_K_kJ_per_mol_guessed_as_2RT_less": {"rev-vdW-DF2": 143.2, "r²SCAN-D4": 123.2, "r²SCAN+rVV10": 147.3, "PBE0-D4": 116.5, "range": "30.8 kJ/mol, 23% of their mean size"}}], "parts_of_the_first_static_energy_kJ_per_mol": {"parting_the_rigid_molecules_in_rev-vdW-DF2": 157.2, "their_relaxing_in_the_gas_in_rev-vdW-DF2": -9.0, "the_D4_term_of_r²SCAN-D4": 95.7, "the_D4_term_of_PBE0-D4": 148.8}, "in_rev-vdW-DF2": {"mean_bonds_Å": {"relaxed_crystal": {"Gd–N": 2.285, "Gd–C": 2.728}, "gas": {"Gd–N": 2.292, "Gd–C": 2.715}}, "crystal": {"density_g_per_cm3": 1.423, "short_contacts_between_molecules_Å": {"C···H": 2.58, "H···H": 2.12, "C···C": 3.45}, "space_group": "P-3", "hall_symbol": "-P 3", "cell_Å_and_degrees": [17.43, 17.43, 15.647, 90.0, 90.0, 120.0], "fractional_sites": "Gd 0.2946 0.9591 0.7584; Si 0.4245 0.1542 0.6344; Si 0.4047 0.1557 0.8309; N 0.3856 0.1068 0.7327; C 0.2804 0.7656 0.6307; C 0.2353 0.7225 0.8321; C 0.4638 0.9439 0.6197; C 0.3800 0.8759 0.9373; C 0.5254 0.0180 0.8062; C 0.0843 0.7492 0.7110; C 0.1024 0.8305 0.9003; C 0.1323 0.8985 0.5789; C 0.1424 0.0270 0.8775; C 0.1717 0.0761 0.6810; C 0.3613 0.0644 0.5526; C 0.4072 0.2510 0.6103; C 0.5476 0.2001 0.6207; C 0.3510 0.2252 0.8488; C 0.5245 0.2278 0.8620; C 0.3260 0.8266 0.7048; C 0.3043 0.8080 0.7931; C 0.4085 0.9083 0.6991; C 0.3723 0.8784 0.8418; C 0.4372 0.9401 0.7837; C 0.1219 0.8446 0.7344; C 0.1264 0.8801 0.8174; C 0.1434 0.9137 0.6736; C 0.1480 0.9706 0.8078; C 0.1580 0.9911 0.7189; C 0.3583 0.0604 0.9121; H 0.2495 0.7909 0.5855; H 0.3279 0.7549 0.5930; H 0.2281 0.7002 0.6528; H 0.1922 0.6739 0.7842; H 0.1925 0.7307 0.8790; H 0.2679 0.6915 0.8673; H 0.5163 0.9259 0.6183; H 0.4243 0.9169 0.5610; H 0.4977 0.0166 0.6153; H 0.3211 0.8680 0.9715; H 0.3882 0.8193 0.9568; H 0.4379 0.9362 0.9623; H 0.5275 0.0414 0.8720; H 0.5437 0.0746 0.7631; H 0.5781 0.0006 0.8016; H 0.1180 0.7406 0.6554; H 0.0136 0.7192 0.6937; H 0.0886 0.7099 0.7637; H 0.0458 0.8313 0.9313; H 0.1570 0.8583 0.9476; H 0.0825 0.7605 0.8903; H 0.0633 0.8473 0.5643; H 0.1751 0.8750 0.5512; H 0.1461 0.9589 0.5441; H 0.1227 0.0731 0.8505; H 0.2045 0.0677 0.9131; H 0.0918 0.9853 0.9251; H 0.1661 0.0721 0.6109; H 0.1216 0.0921 0.7048; H 0.2373 0.1328 0.6967; H 0.3581 0.0013 0.5697; H 0.2929 0.0514 0.5473; H 0.3911 0.0817 0.4883; H 0.3367 0.2307 0.6024; H 0.4341 0.3005 0.6623; H 0.4422 0.2853 0.5513; H 0.5686 0.1509 0.6318; H 0.5846 0.2551 0.6658; H 0.5692 0.2272 0.5556; H 0.3538 0.2441 0.9166; H 0.3873 0.2871 0.8119; H 0.2814 0.1924 0.8281; H 0.5614 0.1919 0.8598; H 0.5305 0.2545 0.9273; H 0.5579 0.2851 0.8185; H 0.3994 0.0290 0.9153; H 0.2873 0.0081 0.9078; H 0.3627 0.0894 0.9757"}, "gas": {"Gd(hmds)(C5Me5)2": {"search": "The learned potential OrbMol-v2 relaxed 40 shaken starts, with any groups turned, and no other isomer tried. DFT relaxed the shape that it has in the crystal's start, and the potential's lowest. They ended within 0.3 kJ/mol. One ring was then turned halfway to its next atom and it was relaxed again, which gained under 0.3 kJ/mol, if anything.", "ligand_atoms_at_bonding_distance": "Gd has 10 C and 1 N", "dipole_D": 1.91, "structure_Å": "Gd 0.217 0.144 0.267; Si -2.211 0.352 -2.101; Si -0.877 -2.403 -1.699; N -1.117 -0.742 -1.374; C -0.510 2.809 2.837; C 1.474 0.477 3.903; C -3.064 1.379 1.702; C 0.272 -2.266 3.138; C -2.621 -1.743 1.776; C 2.988 2.487 1.588; C 3.789 -0.631 1.199; C 1.507 3.447 -0.949; C 3.027 -1.403 -1.747; C 1.543 1.027 -3.102; C -1.783 2.073 -1.399; C -2.094 0.491 -3.982; C -4.033 -0.045 -1.778; C 0.343 -3.029 -0.373; C -0.198 -2.764 -3.427; C -0.612 1.333 2.571; C 0.287 0.316 3.001; C -1.769 0.690 2.023; C -0.292 -0.951 2.681; C -1.577 -0.717 2.098; C 2.548 1.567 0.489; C 2.938 0.212 0.291; C 1.900 2.018 -0.702; C 2.567 -0.161 -1.042; C 1.934 0.955 -1.658; C -2.419 -3.488 -1.571; H -1.282 3.134 3.557; H 0.465 3.078 3.265; H -0.651 3.423 1.929; H 1.822 1.516 3.955; H 2.328 -0.151 3.604; H 1.206 0.172 4.931; H -3.738 1.353 2.579; H -2.919 2.438 1.443; H -3.604 0.903 0.871; H 1.326 -2.408 2.844; H 0.242 -2.338 4.241; H -0.298 -3.119 2.746; H -2.195 -2.753 1.688; H -3.137 -1.520 0.831; H -3.389 -1.785 2.570; H 2.181 3.145 1.944; H 3.794 3.149 1.221; H 3.387 1.943 2.453; H 4.785 -0.807 0.754; H 3.356 -1.627 1.398; H 3.952 -0.145 2.170; H 2.403 4.094 -0.986; H 0.857 3.858 -0.157; H 0.981 3.573 -1.906; H 3.964 -1.203 -2.301; H 2.296 -1.772 -2.480; H 3.241 -2.224 -1.047; H 0.878 1.879 -3.309; H 2.434 1.151 -3.746; H 1.022 0.116 -3.433; H -1.463 2.084 -0.335; H -0.992 2.554 -1.993; H -2.661 2.741 -1.421; H -1.078 0.730 -4.328; H -2.398 -0.454 -4.462; H -2.774 1.277 -4.352; H -4.320 -0.949 -2.342; H -4.683 0.777 -2.122; H -4.263 -0.238 -0.720; H 0.908 -3.905 -0.735; H 1.130 -2.305 -0.074; H -0.191 -3.339 0.537; H -0.980 -2.572 -4.180; H 0.095 -3.823 -3.523; H 0.671 -2.147 -3.699; H -3.145 -3.227 -2.359; H -2.927 -3.390 -0.601; H -2.154 -4.550 -1.711"}}}, "run_times": ["r²SCAN single point on a molecule, to choose its spin, in VASP (78 atoms): 51 s on 32 vCPUs (AMD EPYC).", "rev-vdW-DF2 relaxation of a crystal and its cell in VASP, 2 runs (468 atoms): 3,259 to 10,832 s each on 32 vCPUs (AMD EPYC).", "single points on a crystal, up to r²SCAN+rVV10, in VASP (468 atoms): 1,429 s on 32 vCPUs (Intel Xeon).", "single points on a crystal, up to PBE0, in VASP (468 atoms): 5,928 s on 32 vCPUs (AMD EPYC).", "rev-vdW-DF2 single point on a molecule in its crystal's shape, in VASP (78 atoms): 97 s on 32 vCPUs (Intel Xeon).", "a search of a molecule's shapes, with the learned potential OrbMol-v2 (78 atoms): 545 s on 8 vCPUs (AMD EPYC).", "rev-vdW-DF2 relaxation of a molecule in VASP, 3 runs (78 atoms): 961 to 2,035 s each on 32 vCPUs (AMD EPYC).", "single points on a molecule, up to r²SCAN+rVV10, in VASP (78 atoms): 448 s on 32 vCPUs (Intel Xeon).", "single points on a molecule, up to PBE0, in VASP (78 atoms): 380 s on 32 vCPUs (AMD EPYC)."]}